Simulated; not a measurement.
{"formula": "Hf4InC2P", "space_group": "P-6m2", "property": "relaxed structure and formation energy", "method": {"name": "r²SCAN", "program": "dft", "known_error": "On alloys and other crystals with few anions or none in our tests, it missed measured formation enthalpies by 0.05 eV per atom and volumes by 1.5% on average. Its competing phases and elements may have used any of our builds. Put on one zero, their energies agreed within 0.13 meV per atom in nine of ten, but about one magnetic run in fifty ended in another state."}, "notes": ["A learned potential took the relaxation's first steps, and DFT finished it. No distortion of lower symmetry was looked for, except any that an order of spins or orbitals brings, so the crystal may be unstable against one.", "The values with spin–orbit coupling rest on a further run, with no atom moved. All the others leave it out.", "The hull is built from a list of measured and predicted phases of these elements, in the same method. Most of those were relaxed by a learned potential and then loosely by DFT, which in a few left the potential's cell as it was.", "In our tests the cohesive energies of 22 transition metals missed by 0.4 eV per atom on average, and a compound carries its elements' errors in proportion.", "The states at the Fermi level are averaged over about 0.1 eV.", "A label such as Hf1 counts that element's sites, in the structure's order.", "Our list of phases has no other structure of this formula, so none was compared."], "values": {"formation_energy_eV_per_atom": -1.014, "energy_above_hull_meV_per_atom": 47, "cohesive_energy_eV_per_atom": 6.82, "band_gap_eV": 0.0, "states_at_fermi_level_per_eV_per_atom": 0.36, "unenhanced_sommerfeld_coefficient_mJ_per_K2_per_mol_of_atoms": 0.85, "density_g_per_cm3": 11.18, "volume_Å3_per_atom": 16.41, "magnetic_order": "none", "formation_energy_with_spin_orbit_eV_per_atom": -1.015, "band_gap_with_spin_orbit_eV": 0.0, "states_at_fermi_level_with_spin_orbit_per_eV_per_atom": 0.36, "dimensions_of_bonding": 3, "is_polar": false, "nearest_neighbours_Å": {"Hf–C": 2.28, "Hf–P": 2.63, "Hf–In": 3.12}, "neighbours": {"Hf1": "3 C at 2.33 Å, 3 P at 2.63 Å and 10 Hf (3 at 3.15, 6 at 3.37 and 1 at 3.53 Å) [HfC₃P₃ octahedron, angles 80 to 93°]", "Hf2": "3 C at 2.28 Å, 3 In at 3.12 Å and 9 Hf (3 at 3.15 and 6 at 3.37 Å)", "In": "6 Hf at 3.12 Å and 6 In at 3.37 Å [anticuboctahedron]", "C": "6 Hf (3 at 2.28 and 3 at 2.33 Å)", "P": "6 Hf at 2.63 Å"}, "lowest_mixture_of_other_formulas": [{"formula": "Hf3InC2", "space_group": "P6_3/mmc", "share_of_atoms": 0.75, "formation_energy_eV_per_atom": -0.935, "structure_is_from": "Alexandria"}, {"formula": "HfP", "space_group": "P6_3/mmc", "share_of_atoms": 0.25, "formation_energy_eV_per_atom": -1.437, "structure_is_from": "the Materials Project"}], "energy_above_that_mixture_meV_per_atom": 47}, "structure": {"cell": {"a": 3.367, "c": 13.368}, "sites": [["Hf", "2g", 0, 0, 0.368], ["Hf", "2h", "1/3", "2/3", 0.1829], ["In", "1a", 0, 0, 0], ["C", "2i", "2/3", "1/3", 0.2723], ["P", "1d", "1/3", "2/3", 0.5]], "relaxed_in": "r²SCAN", "before_relaxation": {"source": "a calculated one from the Open Quantum Materials Database", "space_group": "P-6m2", "cell": {"a": 3.367, "c": 13.463}, "sites": [["Hf", "2g", 0, 0, 0.3673], ["Hf", "2h", "1/3", "2/3", 0.1835], ["In", "1a", 0, 0, 0], ["C", "2i", "2/3", "1/3", 0.272], ["P", "1d", "1/3", "2/3", 0.5]]}}, "notes_on_the_results": {"notes": ["Through its 3 C and 3 P, Hf1 shares a face with 1 Hf, edges with 9 Hf, and corners with 9 Hf (Hf–C/P–Hf 137 to 178°). Through its 3 C, Hf2 shares edges with 3 Hf, and corners with 9 Hf (Hf–C–Hf 95 to 178°). That count leaves out In.", "The formation energy is relative to hcp Hf, tetragonal In, graphite and black P (measured enthalpies usually start from red P or else from white P, which lies higher).", "No lower state came from starting with parallel spins."]}, "run_times": {"relaxation_and_ground_state": ["The learned potential PET-MAD, first guess at the structure, which DFT may not use (8 atoms): 8 s on 4 vCPUs (AMD EPYC).", "r²SCAN single point, 5 runs (8 atoms): from 10 s (363 k-points, light settings) to 23 s (900 k-points) on 4 vCPUs (AMD EPYC), summing to 78 s.", "r²SCAN relaxation (8 atoms, 363 k-points, 5 steps): 25 s on 4 vCPUs (AMD EPYC).", "r²SCAN single point with band energies (8 atoms, 432 k-points, bands at 148 k-points): 33 s on 4 vCPUs (AMD EPYC).", "r²SCAN single point with density of states (8 atoms, 243 k-points, 1,944-point k-mesh for the density of states): 25 s on 4 vCPUs (AMD EPYC).", "r²SCAN+SOC single point with density of states (8 atoms, 243 k-points, 1,944-point k-mesh for the density of states): 34 s on 16 vCPUs (AMD EPYC).", "Together these used 20 vCPU-minutes."]}}